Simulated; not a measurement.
{"defect": "interstitial In", "place": "4.4 Å into the amorphous InGaZn₄O₇ from interface 1, amorphous InGaZn₄O₇ under amorphous HfO₂", "stack": "amorphous HfO₂ on amorphous InGaZn₄O₇", "series": ["interstitial In in a stack of amorphous HfO₂ on amorphous InGaZn₄O₇, by its depth at interface 1, amorphous InGaZn₄O₇ under amorphous HfO₂"], "model": "The clean cell has 263 atoms and is 11.0 × 11.0 Å in the plane. It repeats 14 Å of amorphous InGaZn₄O₇ and 12 Å of amorphous HfO₂, with no vacuum. The periodic stack has 14 Å of amorphous InGaZn₄O₇ and 12 Å of amorphous HfO₂, with two abrupt interfaces and no hydrogen. Both glasses were melted and quenched together, with walls to keep their cations from mixing, on the learned potential NEP89, and then annealed on the learned potential PET-MAD, while a restraint kept the layers from polarising along the normal. This one was chosen from 10 that r²SCAN relaxed, by their energies, gaps, built-in fields and odd coordinations. r²SCAN aged it by keeping whichever of 560 local disturbances lowered it, and relaxed its atoms and its period at a fixed area. It is one model of many possible local structures.", "method": "Plane-wave PAW DFT in our DFT code, with waves that fade out about a cutoff of 510 eV and end at 561, the one k-point (¼, ¼, ¼) and 0.01 eV of Gaussian smearing. The meta-GGA r²SCAN and the screened hybrid HSE06 each relaxed all the atoms, at a fixed lattice. The learned potential PET-MAD, which knows no charge, relaxed 76 starts near this site and proposed 31 forms. Rough neutral single points, and then the relaxed states' orbitals, suggested which charges could be stable with the Fermi level between about 0.0 and 2.7 eV on HSE06's scale below. No charge past ±4 was tried, nor past ±2 in a cell that differs from the clean one only by an O atom or an added H. r²SCAN relaxed the likeliest forms, and some that were built by rule, with the charge +3, +2 or 0. In each charge that it held, it also relaxed any new form among the lowest two that another learned potential found from those forms and 32 or more distortions. That search had two rounds, whose starts and forms are counted together, repeats included. The second had more and other distortions, and handed up to twice as many forms to r²SCAN. HSE06 relaxed the lowest of them and further starts, with the charge +3 or +2. Each charge's lowest state was then solved again, in every functional, with a free spin and a search for lower electronic states. A charge counts only if it stays at the defect. Its periodic images are removed by this study's own solution of Komsa and Pasquarello's model, with a Gaussian charge and a fitted dipole between layers of calculated permittivity, lined up at the far atoms. As a check, HSE06 relaxed each state again in a cell of twice the area, without that search. A layer's band edges are calculated apart, in the same functional on a k-mesh, and lined up by the potential at its inner atoms. They are the bulk material's, and lack a thin layer's confinement, though a monolayer's are those of the lone sheet. A crystal's have r²SCAN's shift from spin–orbit coupling, which nothing else has, and a glass's lie in the tails of its bands. No energy has vibrations or temperature.", "known_errors": "Against 10 measured levels of dangling bonds at Si and SiC under SiO₂, HSE06 was 0.58 eV off on average (28% of the gap). That failed our check, as it did no better between like cases than predicting no change. On Si its +1/0 levels were on average 0.31 eV too low (28%), and its 0/−1 levels 0.13 eV too high (12%). On SiC those of a C adatom over a second-layer C, which may not be the measured centre, were 2.01 eV too high (62%). Against 46 measured levels of main-group defects in bulk crystals, placed in the middle of such stacks' channels, HSE06 gave a value for 43, and was 0.13 eV off on average (7% of the gap). That missed our marks, but beat predicting no change between like cases. Against 24 measured levels of transition metals placed likewise, HSE06 was 0.18 eV off on average (13% of the gap). That passed our check. Against 9 measured levels in insulators, which are less surely assigned, HSE06 gave a value for 7, and was 0.54 eV off on average (8% of the insulator's calculated gap), mostly too low. That missed our marks, but beat predicting no change between like cases. Against 36 measured valence offsets at insulators, HSE06 was 0.73 eV off on average (36% of their size), mostly too low. That missed our marks, but beat predicting no change between like cases. HSE06's isotropic hyperfine couplings were a median of 22% from 9 measured ones. That missed our marks, but beat predicting no change between like cases. A 4×4 k-mesh moved r²SCAN's formation energies of seven defects by up to 0.03 eV (about 1%) in a stack on Si that is 12 Å wide, and a Si vacancy's by 0.18 eV (about 5%) in one of 11 Å. The search for forms had one round unless the method says two, and it can miss a lower one, above all in a glass. After one round, a harder search put some charge over 0.1 eV lower in r²SCAN in 18 of 70 random defects, by 0.55 eV on average (19% of those formation energies) and up to 1.3. After two, a third round did so in 8 of 50 others, by 0.47 eV on average (23% of those formation energies) and up to 1.0. A state with fewer than two unpaired electrons had our DFT code's light search for lower electronic states, and its standard one lowered none of 180 such states. In 139 defects, VASP's r²SCAN levels on the same structures differed by 0.02 eV on average (0.8% of the first layer's HSE06 gap).", "notes": ["In HSE06 these atoms have left their sites in the clean stack, by up to 2.9 Å: in charge +3, Zn39. The energies and levels of such a charge include that rearrangement.", "In HSE06's charge +3 the stack has rebonded well beyond the defect, and an atom over 5 Å away has moved by over 1 Å. Its energy and levels include that rearrangement.", "In HSE06's charge +3 the added atom has pushed one of the stack's own over 2 Å away. The place given is the added atom's, and the trap may lie several Å from it.", "In HSE06's charge +3 the atoms that have moved or rebonded reach nearly or right across the cell, so that form may need its own periodic images. ", "None of the other charges that were tried gave HSE06 a deep level in that range. This cell can't show a shallow level.", "In HSE06 the valence band of amorphous HfO₂ reaches into the gap of amorphous InGaZn₄O₇, to 0.31 eV, so a level or a Fermi level under that lies in that band."], "conventions": "Edges, levels and orbitals count from each functional's own valence edge of amorphous InGaZn₄O₇, where that layer comes nearest to the defect. A formation energy has the Fermi level there, and exchanges atoms with tetragonal In. A solid element has its r²SCAN structure, a dense k-mesh, and no spin unless it's Cr, Mn, Fe, Co or Ni. A hybrid's energy for a metal is a doubtful zero, as the program often warned there of an unstable state, and its search lowered Co and Ni by 0.1 to 0.3 eV an atom. Atoms keep their numbers in the clean stack. The near atoms' places count from the defect's centre, with z across the layers. Each is at its periodic image nearest that, so a bond may cross the cell's edge. An IAO charge is an atom's charge in our DFT code's intrinsic atomic orbitals.", "band_edges_eV": {"HSE06": {"amorphous InGaZn₄O₇": {"valence": 0.0, "conduction": 2.47}, "amorphous HfO₂": {"valence": 0.31, "conduction": 5.86}}, "HISS": {"amorphous InGaZn₄O₇": {"valence": 0.0, "conduction": 3.4}, "amorphous HfO₂": {"valence": 0.34, "conduction": 6.7}}, "TASK": {"amorphous InGaZn₄O₇": {"valence": 0.0, "conduction": 2.25}, "amorphous HfO₂": {"valence": 0.12, "conduction": 5.43}}, "r²SCAN": {"amorphous InGaZn₄O₇": {"valence": 0.0, "conduction": 1.32}, "amorphous HfO₂": {"valence": 0.16, "conduction": 4.6}}}, "lowest held charges as the Fermi level rises through the gap of amorphous InGaZn₄O₇": {"HSE06": ["+3"], "HISS": ["+3"], "TASK": ["+3"], "r²SCAN": ["+3"]}, "charge_states": [{"charge": "+3", "formation_energy_eV": {"HSE06": -6.02, "HISS": -7.85, "r²SCAN": -3.65}, "in_HSE06": {"net_spin_moment_mu_B": 0, "atoms": [{"atom": "In264", "bonds_angstrom": {"O138": 2.059, "O118": 2.069, "O84": 2.144, "O76": 2.154, "O68": 2.356}, "iao_charge": 1.11}, {"atom": "Ga7", "bonds_angstrom": {"O230": 1.859, "O123": 1.921, "O101": 1.922, "O240": 1.996, "O118": 2.047}, "iao_charge": 0.98, "iao_charge_in_the_clean_stack": 0.98}, {"atom": "O84", "bonds_angstrom": {"Zn24": 1.947, "Zn31": 1.95, "Zn35": 1.987, "In264": 2.144}, "bond_angles_degrees": [93.8, 94.9, 107.7, 109.3, 111.7, 139.0], "iao_charge": -1.25, "iao_charge_in_the_clean_stack": -1.18}, {"atom": "In21", "bonds_angstrom": {"O100": 2.071, "O137": 2.082, "O98": 2.091, "O230": 2.094, "O143": 2.354}, "iao_charge": 1.13, "iao_charge_in_the_clean_stack": 1.1}, {"atom": "O123", "bonds_angstrom": {"Ga7": 1.921, "Zn49": 2.054, "In15": 2.224, "In19": 2.315}, "bond_angles_degrees": [91.4, 96.0, 97.2, 106.5, 133.6, 139.4], "iao_charge": -0.92, "iao_charge_in_the_clean_stack": -0.96}, {"atom": "O240", "bonds_angstrom": {"Ga7": 1.996, "Zn34": 2.032, "Zn50": 2.15, "In15": 2.153}, "bond_angles_degrees": [85.9, 96.1, 97.8, 118.8, 122.8, 137.5], "iao_charge": -1.02, "iao_charge_in_the_clean_stack": -1.11}, {"atom": "Zn25", "bonds_angstrom": {"O110": 1.936, "O103": 1.951, "O208": 2.012, "O246": 2.084}, "bond_angles_degrees": [89.4, 89.6, 98.2, 109.3, 132.4, 143.3], "iao_charge": 1.5, "iao_charge_in_the_clean_stack": 1.5}, {"atom": "O87", "bonds_angstrom": {"Zn39": 2.073, "In22": 2.116, "In16": 2.165, "In19": 2.192}, "bond_angles_degrees": [88.9, 94.6, 96.2, 100.0, 109.1, 152.2], "iao_charge": -0.94, "iao_charge_in_the_clean_stack": -0.9}], "new_bonds_angstrom": {"Ga7–O123": 1.92, "Ga7–O240": 2.0, "In21–O137": 2.08, "In21–O143": 2.35, "Zn31–O78": 2.01, "Zn34–O217": 2.03, "Zn39–O87": 2.07, "Zn39–O95": 2.04, "Zn39–O101": 2.06, "Zn50–O217": 2.01, "O68–In264": 2.36, "O76–In264": 2.15, "O77–Hf182": 2.81, "O82–Hf176": 2.5, "O84–In264": 2.14, "O118–In264": 2.07, "O138–In264": 2.06, "Hf179–O198": 2.6}, "broken_bonds_angstrom": {"Ga7–O84": 3.16, "In21–O123": 3.31, "In21–O240": 3.11, "Zn25–O87": 2.95, "Zn31–O95": 3.64, "Zn34–O101": 3.23, "Zn39–O89": 3.81, "Zn39–O138": 4.71, "Zn48–O143": 2.47, "Hf161–O256": 3.26, "Hf169–O217": 3.65, "Hf172–O251": 2.98, "Hf182–O192": 3.17}, "largest_move_of_a_host_atom_angstrom": {"within 5 Å": 2.91, "beyond": 1.13}, "included_correction_for_periodic_images_eV": 0.26, "near_atoms_angstrom": {"In264": [0.0, 0.0, 0.0], "O138": [1.8, -0.3, -0.95], "O118": [-1.36, 1.2, -0.99], "O84": [-1.18, 0.07, 1.79], "O76": [-1.29, -1.72, -0.12], "O68": [1.48, 0.1, 1.83], "Zn39": [-2.86, -0.18, -0.37], "Zn35": [-1.26, -1.91, 1.97], "In20": [2.81, 1.05, 0.45], "O230": [-0.26, 3.04, 0.86], "Zn24": [-0.08, 0.87, 3.19], "Ga7": [-1.99, 2.7, 0.25], "Zn48": [2.5, -2.11, -0.89], "O89": [-0.57, -1.62, -3.05], "Ga11": [-0.77, -3.37, -0.68], "Zn36": [1.93, -1.85, 2.34], "O101": [-3.4, 1.49, 0.72], "Zn31": [-2.85, 0.84, 2.42], "O143": [0.96, -3.91, -0.17], "In19": [-2.42, 1.94, -2.82], "O87": [-3.98, 0.73, -1.86], "O123": [-2.61, 3.67, -1.29], "O100": [0.73, 4.62, -1.45], "O98": [-1.73, -4.58, 0.39], "In21": [-0.13, 5.08, 0.38], "O240": [-2.91, 4.09, 1.35], "In22": [-5.09, 1.95, -0.53], "O246": [4.56, 0.14, -3.22], "In16": [-5.34, -0.96, -1.81], "O137": [1.15, 5.31, 2.01], "Zn49": [-1.71, 4.98, -2.6], "Zn34": [-3.62, 3.57, 3.18], "Zn50": [-2.43, -5.02, 2.24], "O208": [-3.68, 2.6, -4.4], "In15": [-4.18, 4.82, -0.23], "O110": [4.12, 2.91, -4.4], "Zn25": [-5.43, 1.63, -4.27], "O103": [-4.75, 0.28, -5.5]}}, "higher_forms_without_the_electronic_search": {"r²SCAN": [{"eV_higher": 0.42, "net_spin_moment_mu_B": 0, "new_bonds_angstrom": {"Ga7–O123": 1.96, "Ga7–O240": 2.14, "Zn24–O78": 2.06, "Zn34–O217": 2.14, "Zn39–O87": 2.1, "Zn39–O95": 1.99, "Zn50–O217": 2.02, "O68–In264": 2.18, "O76–In264": 2.19, "O82–Hf176": 2.57, "O84–In264": 2.15, "O118–In264": 2.12, "O138–In264": 2.15}, "broken_bonds_angstrom": {"Ga3–O67": 2.77, "Ga7–O84": 2.95, "In21–O123": 2.95, "Zn24–O68": 2.91, "Zn25–O87": 2.87, "Zn33–O95": 2.81, "Zn34–O101": 2.7, "Zn39–O89": 3.02, "Zn39–O138": 4.38, "Hf161–O256": 3.01, "Hf169–O217": 3.52, "Hf172–O251": 2.92, "Hf182–O192": 3.08}}, {"eV_higher": 0.5, "net_spin_moment_mu_B": 0, "new_bonds_angstrom": {"Ga7–O123": 1.94, "Zn24–O78": 2.07, "Zn39–O87": 2.06, "Zn50–O217": 2.06, "O68–In264": 2.15, "O76–In264": 2.2, "O84–In264": 2.13, "O118–In264": 2.14, "O138–In264": 2.14}, "broken_bonds_angstrom": {"Ga3–O67": 2.68, "Ga7–O84": 2.91, "In21–O123": 2.96, "Zn24–O68": 2.83, "Zn25–O87": 3.2, "Zn39–O138": 4.0, "Hf169–O217": 3.22, "Hf182–O192": 2.89}}]}}], "charges_tried_and_not_held": {"HSE06": {"+2": "an electron lay in the stack's own empty states, wholly or in part"}, "r²SCAN": {"+2": "an electron lay in the stack's own empty states, wholly or in part", "0": "an electron lay in the stack's own empty states, wholly or in part"}}, "agreement_of_the_functionals": {"formation_energies_of_one_sign": "1 of 1"}, "run_times": ["r²SCAN relaxation in our DFT code, 12 runs (263 to 264 atoms): 108 to 1,159 s each on 16 vCPUs (AMD EPYC, AMD EPYC 9755, Intel Xeon).", "search of the defect's forms with the learned potential PET-MAD, 2 runs (264 atoms): 300 to 610 s each on 16 vCPUs (AMD EPYC, Intel Xeon).", "r²SCAN single point with a search for lower states in our DFT code, 2 runs (263 to 264 atoms): 173 to 261 s each on 32 vCPUs (AMD EPYC, Intel Xeon).", "r²SCAN rough single points on the proposed forms in our DFT code, 8 runs (264 atoms): 200 to 409 s each on 16 vCPUs (AMD EPYC, AMD EPYC 9755, Intel Xeon, Intel Xeon 6975P-C).", "relaxations with a learned potential, and not DFT, 2 runs (264 atoms): 7 to 13 s each on one shared H100.", "HSE06 relaxation in our DFT code, 2 runs (263 to 526 atoms): 42 to 44 s each on one H200.", "HSE06 single point with a search for lower states in our DFT code (263 atoms): 1,211 s on 32 vCPUs (AMD EPYC).", "HSE06 relaxation in our DFT code, 3 runs (264 to 527 atoms): 27 to 86 s each on one H100.", "HSE06 single point with a search for lower states in our DFT code (264 atoms): 65 s on one H100.", "HISS single point with a search for lower states in our DFT code (264 atoms): 84 s on one H100.", "HISS single point with a search for lower states in our DFT code (263 atoms): 1,617 s on 32 vCPUs (AMD EPYC).", "TASK single point with a search for lower states in our DFT code (264 atoms): 26 s on one H100.", "TASK single point with a search for lower states in our DFT code (263 atoms): 174 s on 32 vCPUs (AMD EPYC).", "r²SCAN relaxation in our DFT code (263 atoms): 25 s on one H100."]}